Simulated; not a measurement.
{"formula": "Zr3MnIr2", "space_group": "P4/mmm", "property": "electric field gradients and quadrupole couplings", "method": {"name": "r²SCAN", "program": "dft", "known_error": "These runs use the DFT code's usual PAW data, as the ground state did."}, "notes": ["The gradients are for atoms at rest. Vzz is the tensor's principal value of largest size. A coupling is the size of eQVzz/h, for the isotope's tabulated quadrupole moment Q (Stone, IAEA, INDC(NDS)-0833, 2021). A site's number counts its element's sites in the structure's order.", "Spin–orbit coupling is left out, which can move the gradients at and beside Ir. In our tests it moved some heavy elements' by next to nothing, and Bi's in Bi₂Se₃ by over half.", "The gradients are those of the magnetic state, whose order, uneven filling of the orbitals or slight distortion can give a site a gradient or an asymmetry that the structure's symmetry forbids. Where it makes a site's atoms differ, the largest is given. An NQR line leaves out the hyperfine field of that order, which would split it.", "The remaining notes are on the crystal's structure and ground state.", "r²SCAN can give a metal moments that are too large, or that the real one lacks, and can choose the wrong order."], "caution": "Some of these results are doubtful; see the notes after them.", "values": {"sites": {"Zr1": {"Vzz_1e21_V_per_m2": 1.35, "asymmetry": 0.0, "isotope": "91Zr", "quadrupole_coupling_size_MHz": 5.75, "highest_NQR_line_MHz": 1.73}, "Zr2": {"Vzz_1e21_V_per_m2": null}, "Mn": {"Vzz_1e21_V_per_m2": 1.73, "asymmetry": 0.0, "isotope": "55Mn", "quadrupole_coupling_size_MHz": 13.8, "highest_NQR_line_MHz": 4.14}, "Ir": {"Vzz_1e21_V_per_m2": -10.6, "asymmetry": 0.0, "Vzz_axis": "along c", "isotope": "191Ir", "quadrupole_coupling_size_MHz": 208, "highest_NQR_line_MHz": 104}}}, "structure": {"cell": {"a": 3.291, "c": 10.049}, "sites": [["Zr", "1a", 0, 0, 0], ["Zr", "2g", 0, 0, 0.326], ["Mn", "1d", 0.5, 0.5, 0.5], ["Ir", "2h", 0.5, 0.5, 0.1588]], "relaxed_in": "r²SCAN", "starting_structure": "a guess, made by putting other elements into a known structure and scaling its cell"}, "ground_state": {"method": "r²SCAN", "program": "dft", "energy_above_hull_meV_per_atom": 119, "magnetic_order": "antiferromagnetic"}, "notes_on_the_results": {"notes": ["In 10²¹ V/m², Vzz comes out as −0.43 (asymmetry 0.00) at Zr2. That isn't given as a value, since it changes much with the k-points.", "At Ir, a coarser mesh of k-points changes the gradient by 6%.", "By Löwdin's projections in the DFT code, Ir's d orbitals hold 8.04 electrons, and dxy + dx²−y² − (dxz + dyz)/2 − dz² is +0.05, with z along the axis of Vzz. These counts move charge from anions to cations, so they compare only between sites with like neighbours, and to about 0.03 electron. A positive imbalance makes Vzz more positive, but uneven p orbitals, which aren't counted, often outweigh it.", "The gradient at Ir is less sure than the known error says.", "At Zr1 and Mn, a coarser mesh of k-points may change the gradient by up to a quarter, or by 0.04 × 10²¹ V/m² where it is small."]}, "run_times": {"this_property": ["r²SCAN single point with electric field gradients (12 atoms, 900 k-points, spin-polarised): 3.4 min on 4 vCPUs (Intel Xeon).", "r²SCAN single point with electric field gradients on a coarser k-mesh as a check (12 atoms, 484 k-points, spin-polarised): 2.9 min on 4 vCPUs (Intel Xeon).", "r²SCAN single point (12 atoms, 484 k-points, spin-polarised): 25 s on 16 vCPUs (AMD EPYC).", "Together these used 32 vCPU-minutes."]}}